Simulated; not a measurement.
{"material": "amorphous Al₂₆Ti₈Te₆₆ oxide", "family": "optical oxide films and glasses", "design": {"base": "Te", "second": "Ti", "second_percent": 8, "third": "Al", "third_percent": 26, "fourth": null, "fourth_percent": 0}, "nominal_atomic_percent": {"Al": 9.06, "O": 65.16, "Te": 23.0, "Ti": 2.79}, "method": "The learned potential PET-MAD-S 1.6 cooled 6 melts of about 100 atoms (starting temperature 3000 to 3600 K) at 67 to 79 K/ps, with its pressure corrected to DFT's, to 45% of their starting temperature, and then to 300 K in a few ps. r²SCAN+rVV10 then relaxed each glass's atoms and volume at 0 K. Springs kept the hot anions from pairing. So fast a quench leaves more disorder than a real glass has, and the composition may really crystallise or unmix. VASP then calculated the cells in r²SCAN+rVV10 at one k-point, without spin. A cell counts as relaxed if no force is over 0.15 eV/Å. A learned potential proposes how the ions follow a strain or a field, and directions in which it slides are pinned. That can leave one cell's modulus a fifth too high. The moduli are Voigt's averages, an upper bound. Neighbours are counted within 1.32 times the cation's usual distance to its three nearest anions, and their means are over the cations. The mean bond length averages each kind of bond's median. The formation energy is from the elements' crystals and molecules, whose runs had their own cutoff and k-meshes, with no correction. The electrons' responses are plain r²SCAN's. The spectrum is of independent electrons on a finer mesh, with the empty bands raised by HSE06's shift. Tauc's line is fitted where α is 30,000 to 200,000 per cm, and no gap is given where it ends well below the cells' lowest transitions. The index is at 633 nm, from ε∞ in a finite field, with that spectrum's dispersion.", "check_against_measurements": {"summary": "Against measurements on dense films and bulk glasses of oxides and oxynitrides, this method's mean error, and its root-mean-square error in a change, were: density 1% low and 5% (45 cases); Young's modulus 18% low and 21% (29 cases); index 1% high and 3% (34 cases); dielectric constant κ 3% low and 37% (76 cases); Tauc gap 13% low and 23% (31 cases, and 1 with no value). Over amorphous materials of all sorts, they were 1% high and 2% for 50 bond lengths, and 1% high and 13% for 53 coordination numbers. No formation energy or thermal conductivity was compared.", "properties": {"density": {"bar": "met", "least_change_taken_as_resolved": "12%"}, "Young's modulus": {"bar": "missed, with an error in a change of 21% (23% among films), against a bar of 11% and 64% for predicting no change", "least_change_taken_as_resolved": "26%"}, "refractive index": {"bar": "missed, with an error in a change of 4.1% among films, against a bar of 3.5% and 19% for predicting no change", "least_change_taken_as_resolved": "7%"}, "dielectric constant κ": {"bar": "missed, with an error in a change of 37% (45% among films), against a bar of 15% and 90% for predicting no change", "least_change_taken_as_resolved": "57%"}, "Tauc gap": {"bar": "missed, with an error in a change of 23%, against a bar of 9% and 39% for predicting no change", "least_change_taken_as_resolved": "26%"}, "mean bond length": {"bar": "missed, with an error in a change of 2.7% among films, against a bar of 2% and 22% for predicting no change", "least_change_taken_as_resolved": "4%"}, "mean coordination number": {"bar": "missed, with an error in a change of 13% (15% among films), against a bar of 10% and 69% for predicting no change", "least_change_taken_as_resolved": "17%"}}}, "density_g_per_cm3": {"mean": 4.759, "standard_error": 0.058, "cells": 6}, "youngs_modulus_gpa": {"mean": 55.387, "standard_error": 2.86, "cells": 6}, "refractive_index": {"mean": 2.011, "standard_error": 0.026, "cells": 4}, "static_dielectric_constant": {"mean": 14.477, "standard_error": 1.199, "cells": 4}, "tauc_gap_ev": {"mean": 3.779, "standard_error": 0.119, "cells": 4}, "mean_coordination": {"mean": 4.124, "standard_error": 0.055, "cells": 6}, "mean_bond_length_angstrom": {"mean": 1.897, "standard_error": 0.006, "cells": 6}, "formation_energy_ev_per_atom": {"mean": -1.751, "standard_error": 0.015, "cells": 6}, "reuss_lower_bound_on_youngs_modulus_gpa": 52.231, "neighbours": {"Al": {"O": {"number": 4.537, "median_distance_angstrom": 1.803}}, "O": {"Al": {"number": 0.623, "median_distance_angstrom": 1.803}, "Te": {"number": 1.351, "median_distance_angstrom": 1.931}, "Ti": {"number": 0.229, "median_distance_angstrom": 1.95}}, "Te": {"O": {"number": 3.82, "median_distance_angstrom": 1.931}}, "Ti": {"O": {"number": 5.294, "median_distance_angstrom": 1.95}}}, "spectrum": {"note": "Near and below the gap it includes the defect states that so fast a quench leaves.", "photon_energy_ev": [2.8, 3.3, 3.8, 4.3, 4.8, 5.3, 5.8, 6.3, 6.8], "epsilon_2": [0.0, 0.0, 0.041, 0.414, 1.294, 2.644, 3.584, 4.351, 4.709]}, "notes_on_the_results": {"remarks": ["HSE06's highest filled and lowest empty levels at Γ, which may be a defect's, lie 3.64, 4.00, 3.79, 4.12 eV apart in the cells. It puts the six levels on each side of the gap 0.98 eV further apart, on average, than r²SCAN does.", "Tauc's line is fitted to the cells' mean r²SCAN spectrum of independent electrons, raised by that much, where α is 30,000 to 200,000 cm⁻¹. α first reaches 10,000 cm⁻¹ at 4.00 eV and 100,000 cm⁻¹ at 4.70 eV.", "The cells' own indices are 2.067, 1.953, 1.982, 2.041, and those cells' mean density is 4.734 g/cm³."]}, "run_times": ["melt and quench on the learned potential PET-MAD-S 1.6 (with VASP's single points, to correct its pressure), 6 runs (98 to 103 atoms): 7,157 to 8,438 s each on 4 vCPUs (AMD EPYC).", "r²SCAN+rVV10 relaxation in VASP, 6 runs (98 to 103 atoms): 414 to 3,698 s each on 16 vCPUs (AMD EPYC, Intel Xeon).", "r²SCAN response to a field in VASP, 4 runs (98 to 103 atoms): 1,820 to 2,872 s each on 16 vCPUs (AMD EPYC).", "r²SCAN+rVV10 force constants in VASP, 4 runs (98 to 103 atoms): 587 to 935 s each on 16 vCPUs (AMD EPYC, Intel Xeon).", "r²SCAN+rVV10 elastic constants in VASP, 6 runs (98 to 103 atoms): 747 to 2,038 s each on 16 vCPUs (AMD EPYC, Intel Xeon).", "HSE06 levels in VASP, 4 runs (98 to 103 atoms): 195 to 260 s each on 16 vCPUs (AMD EPYC).", "r²SCAN optical spectrum in VASP, 4 runs (98 to 103 atoms): 714 to 914 s each on 16 vCPUs (AMD EPYC, Intel Xeon)."]}